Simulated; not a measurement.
{"material": "amorphous InGaZnO₄", "defect": "Si in place of Zn", "method": "These results are calculated by density functional theory, in the hybrid HSE06 unless a key names another functional. The film is modelled by 6 periodic cells, with no surface, which were chosen from 8 for a low energy and a wide gap. First the learned potential PET-MAD-S 1.6 quenched them from the melt at about 60 K/ps, with springs to keep hot anions from pairing. r²SCAN then aged each by keeping whichever of over 100 local disturbances lowered it, and r²SCAN+rVV10 relaxed it to zero stress. Plain r²SCAN then relaxed its atoms once more. Each site is a random Zn atom of a cell. The film only relaxes about the defect, and isn't melted or annealed with it, so an impurity that was there during growth may be bonded otherwise. Our plane-wave PAW DFT code relaxed each charge at fixed volume and spin, first in r²SCAN (500 eV) from distorted starts and from the neighbouring charges' structures, and then in HSE06 (450 eV) from the best of those, at the k-point (¼, ¼, ¼), with Γ too for the band edges. Spin–orbit coupling and zero-point motion are left out. Charged cells have Kumagai and Oba's correction, and vertical levels that of Gake et al., both in our own code, with the film's dielectric constants from perturbation theory in r²SCAN, at Γ in one to three of its cells.", "known_error": "In our tests, mostly on vacancies, H and main-group guests in oxides and nitrides, a site's thermodynamic level in HSE06 moved by 0.05 eV in VASP at the same structures (root mean square), by 0.2 in a cell four times as large, and by 0.2 with 60% more starts, which moved a mean of six sites by 0.1. Most hardly moved, and a few by 1 eV or more. Those starts moved HSE06's vertical levels by 0.4 eV, and formation energies in both HSE06 and r²SCAN by 0.2, apart from two sites in Si₃N₄. Where we compared them, HSE06's gaps of such cells lay from about 1.5 eV under measured ones (SiO₂ and AlN) to about 1 over (Nb₂O₅), so whether a level near an edge is in a real film's gap isn't settled.", "check_against_measurements": "In HSE06, eleven vertical levels in amorphous oxides were 0.9 eV from measured absorption, photoemission and detrapping energies (root mean square), which misses our bar of 0.6, though an absorption also has the attraction that these leave out. The error in a change was 1.2 eV, against 2.1 for predicting none. HSE06's thermodynamic levels in two silicate glasses failed against redox potentials in melts: under 80% of pairs were in order, and changes were worse than predicting none. A melt compensates each charge and these cells don't, and the errors follow the defect's charge, by about 1 eV for each unit.", "definitions": "A level is the Fermi level at which two relaxed charges are equal in energy, whatever barrier lies between them. A vertical level keeps the atoms of its first charge, and has no attraction between electron and hole. Each method's edges are its own highest filled and lowest empty levels of the same cell with nothing added. They can be tail states, and they and the film's own traps can lie on the miscoordinated atoms that a fast quench leaves. U is the level at which a charge gains an electron less that at which it loses one. It is given only at sites where every carrier is on or beside the defect, and the spin on the Si changes in both steps with no bond between anions made or broken, so its mean needn't be the difference of the mean levels. A carrier counts as spread if under about half of it lies in a sphere of 15 atoms' volume. So small a cell can't hold a shallow, hydrogen-like state. A state with no unpaired electron is spin-restricted. Each method has its own state of each charge, which is the lowest that it found, except that one with a spread carrier has to be 0.7 eV lower to count, and one with a carrier trapped elsewhere 0.5 eV. Charges that weren't tried can be lower, as the film itself can trap further carriers. A bond is any contact within 0.45 Å of the covalent radii's sum that no third atom bridges at over 80°. Formation energies have the Fermi level at the method's own valence edge, and exchange atoms with Si and hcp Zn. They leave out what the glass itself gained, where undoing the defect shows a gain. If the Si held all the change, its formal valence would be the charge plus 2. An atom's spin or share is that in its Voronoi cell.", "charges_tried": ["+2", "+1", "0", "−1"], "site": "3 of 6", "place_angstrom": [7.48, 4.16, 9.4], "bonds_of_the_Zn_that_was_there_in_r2scan": "O at 1.98, O at 2.02, O at 2.04, O at 2.12, O at 2.23 Å", "the_host_cells_atoms_by_number_of_bonds_in_r2scan": {"Ga": {"4": 9, "5": 6}, "In": {"5": 5, "6": 10}, "O": {"3": 24, "4": 36}, "Zn": {"4": 10, "5": 5}}, "structure_before_relaxing_made_from_the_r2scan_host": {"lattice_angstrom": [[11.193, -0.262, -0.136], [-0.263, 10.803, -0.078], [-0.131, -0.079, 10.673]], "positions_angstrom": {"Ga1": [0.13, 7.38, 0.63], "Ga2": [2.57, 9.74, 6.59], "Ga3": [3.86, 1.04, 4.49], "Ga4": [5.54, 6.13, 0.78], "Ga5": [6.96, 1.76, 7.5], "Ga6": [9.32, 9.32, 11.38], "Ga7": [7.17, 3.53, 2.09], "Ga8": [4.3, 9.15, 3.38], "Ga9": [9.48, 0.46, 6.67], "Ga10": [1.56, 3.1, 3.45], "Ga11": [9.74, 8.74, 3.86], "Ga12": [3.21, 8.13, 0.65], "Ga13": [6.94, 7.1, 3.56], "Ga14": [5.36, 2.3, 10.32], "Ga15": [8.97, 8.47, 6.85], "In16": [2.09, 1.77, 6.79], "In17": [7.76, 2.2, 4.61], "In18": [4.68, 3.79, 7.03], "In19": [1.55, 6.71, 3.29], "In20": [4.29, 6.9, 5.77], "In21": [10.52, 3.91, 1.05], "In22": [4.56, 4.21, 3.6], "In23": [0.8, 10.43, 9.0], "In24": [10.08, 5.67, 8.34], "In25": [3.47, 1.12, 1.37], "In26": [7.38, 5.16, 6.05], "In27": [1.71, 4.87, 6.41], "In28": [4.36, 10.01, 8.98], "In29": [6.05, 9.75, 5.97], "In30": [10.47, 2.58, 8.89], "O31": [6.67, 5.79, 10.16], "O32": [5.87, 8.57, 9.52], "O33": [6.16, 5.68, 4.44], "O34": [0.9, 1.2, 2.87], "O35": [2.98, 0.22, 8.07], "O36": [9.38, 7.53, 10.98], "O37": [10.04, 7.03, 6.79], "O38": [8.85, 4.21, 4.88], "O39": [2.71, 8.86, 9.72], "O40": [5.22, -0.16, 4.45], "O41": [5.42, 5.82, 7.2], "O42": [2.51, 4.77, 2.8], "O43": [8.6, 4.72, 1.95], "O44": [3.66, 4.84, 5.39], "O45": [9.15, 9.92, 8.02], "O46": [8.77, 7.16, 3.83], "O47": [5.62, 4.69, 1.85], "O48": [3.22, 7.77, 4.12], "O49": [0.42, 6.83, 9.6], "O50": [-0.2, 3.56, 3.12], "O51": [3.35, 2.34, 3.22], "O52": [8.77, 1.85, 7.92], "O53": [-0.13, 6.12, 1.99], "O54": [9.45, 4.27, 9.84], "O55": [0.45, 5.91, 4.91], "O56": [8.03, 5.49, 7.95], "O57": [7.86, 10.2, 0.2], "O58": [9.86, 1.55, 5.19], "O59": [4.2, 8.91, 6.79], "O60": [9.37, 9.59, 5.44], "O61": [5.9, 2.95, 8.68], "O62": [3.92, 3.08, 0.32], "O63": [7.15, 2.77, 0.35], "O64": [11.04, 4.04, 7.35], "O65": [5.83, 8.32, 4.36], "O66": [7.58, 0.6, 5.98], "O67": [0.3, 1.29, 7.91], "O68": [6.65, 3.17, 6.26], "O69": [9.58, 9.92, 2.47], "O70": [3.78, 6.37, 0.36], "O71": [10.19, 1.86, 0.18], "O72": [6.25, 0.13, 8.1], "O73": [2.97, 10.47, 2.74], "O74": [1.63, 8.0, 1.54], "O75": [8.46, 1.89, 2.61], "O76": [1.28, 3.08, 5.32], "O77": [-0.26, 9.97, 10.75], "O78": [1.03, 9.05, 7.35], "O79": [1.89, 1.07, 10.51], "O80": [2.33, 6.77, 6.89], "O81": [4.07, 2.02, 6.03], "O82": [2.71, 3.54, 7.93], "O83": [0.37, 8.59, 4.12], "O84": [4.63, 8.82, 1.57], "O85": [7.16, 8.22, 7.02], "O86": [6.14, 2.79, 3.45], "O87": [6.78, 7.31, 1.72], "O88": [5.08, 0.62, 0.07], "O89": [1.14, 3.99, 0.0], "O90": [2.34, 0.1, 5.33], "Zn91": [9.83, 5.36, 3.58], "Zn92": [2.28, 2.82, 9.67], "Zn93": [7.39, 9.79, 8.87], "Zn94": [10.49, 3.36, 5.53], "Zn95": [0.44, 1.03, 1.0], "Zn96": [2.74, 4.76, 0.84], "Zn97": [8.29, 6.26, 0.84], "Zn98": [6.44, 6.92, 8.48], "Zn99": [6.34, 9.05, 0.74], "Zn100": [1.2, 10.24, 3.52], "Zn101": [8.39, 1.27, 0.77], "Zn102": [10.22, 1.29, 3.25], "Zn103": [0.48, 7.66, 5.94], "Zn104": [1.86, 7.53, 8.55], "Si105": [7.48, 4.16, 9.4]}}, "gap_in_hse06_ev": 2.7, "gap_in_r2scan_ev": 1.5, "levels": [{"charges": "+2/+1", "above_valence_edge_in_hse06_ev": null, "below_conduction_edge_in_hse06_ev": null, "notes_on_hse06": ["Here there is no value, as a carrier is spread over the cell at charge +1."]}, {"charges": "+1/0", "above_valence_edge_in_hse06_ev": null, "below_conduction_edge_in_hse06_ev": null, "notes_on_hse06": ["Here there is no value, as a carrier is spread over the cell at charge +1."]}, {"charges": "0/−1", "above_valence_edge_in_hse06_ev": null, "below_conduction_edge_in_hse06_ev": null, "notes_on_hse06": ["Here there is no value, as a carrier is spread over the cell at charge −1."]}, {"charges": "+2/0", "above_valence_edge_in_hse06_ev": 3.11, "below_conduction_edge_in_hse06_ev": -0.41, "notes_on_hse06": ["Here it lies above the conduction edge, so charge 0 is at best metastable.", "Here a carrier lies mainly on the film's atoms beyond the defect's first neighbours at charge 0, in a trap that the film has anyway or that the defect made."]}], "states_in_hse06": [{"charge": "+2", "unpaired_electrons": 0, "lowest_of_the_charges_tried_at_fermi_levels": "throughout the gap", "formation_energy_in_r2scan_ev": -5.1, "correction_included_in_hse06_ev": 0.41, "bonds_of_the_added_Si": "O at 1.62, O at 1.64, O at 1.65, O at 1.67 Å", "other_minima": [{"uncorrected_energy_over_this_in_hse06_ev": 0.17, "unpaired_electrons": 0}], "unpaired_electrons_tried_in_either_method": [0], "starts": {"HSE06": 3, "r²SCAN": 7}, "largest_force_ev_per_angstrom": 0.045, "relaxed_positions_of_atoms_that_moved_over_0.15_angstrom": {"Ga5": [7.13, 2.01, 7.7], "Ga9": [9.33, 0.36, 6.67], "Ga14": [5.59, 2.13, 10.29], "In17": [7.62, 2.12, 4.75], "In23": [0.98, 10.42, 9.06], "In26": [7.24, 5.22, 6.0], "In28": [4.36, 10.16, 9.14], "In29": [6.1, 9.64, 5.74], "In30": [10.6, 2.5, 8.99], "O31": [6.65, 5.83, 9.94], "O32": [5.91, 8.78, 9.4], "O33": [6.01, 5.9, 4.47], "O38": [8.79, 4.16, 5.07], "O43": [8.63, 4.63, 2.09], "O45": [8.93, 9.88, 7.98], "O46": [8.76, 7.13, 3.57], "O52": [8.96, 1.9, 7.86], "O54": [9.08, 4.4, 9.88], "O58": [9.75, 1.46, 5.26], "O59": [4.3, 8.89, 6.68], "O60": [9.17, 9.51, 5.41], "O61": [6.52, 3.42, 8.95], "O62": [4.09, 3.05, 0.13], "O63": [7.16, 2.59, 0.62], "O65": [6.06, 8.64, 3.94], "O66": [7.4, 0.59, 6.27], "O67": [0.46, 1.28, 8.04], "O68": [6.57, 3.2, 6.38], "O72": [6.24, 0.85, 8.82], "O75": [8.41, 1.83, 2.84], "O85": [7.07, 7.98, 6.74], "O86": [6.11, 2.94, 3.63], "O87": [6.82, 7.23, 1.57], "O88": [5.1, 0.53, 0.31], "O89": [1.04, 3.94, -0.11], "Zn91": [9.96, 5.05, 3.74], "Zn93": [7.37, 10.16, 9.04], "Zn94": [10.31, 3.19, 5.85], "Zn97": [8.71, 6.45, 1.52], "Zn98": [6.14, 7.17, 8.34], "Zn101": [8.4, 1.2, 1.01], "Si105": [7.55, 4.66, 9.27]}}, {"charge": "+1", "unpaired_electrons": 1, "carriers": "some spread over the cell", "bonds_of_the_added_Si": "O at 1.63, O at 1.64, O at 1.65, O at 1.66 Å", "atoms_with_most_spin": [{"atom": "In30", "spin": 0.03, "from_the_added_atom_angstrom": 3.8, "bonds": "O at 2.08, O at 2.14, O at 2.14, O at 2.19, O at 2.36 Å"}], "other_minima": [{"uncorrected_energy_over_this_in_hse06_ev": 0.11, "unpaired_electrons": 1}], "unpaired_electrons_tried_in_either_method": [1], "starts": {"HSE06": 4, "r²SCAN": 19}, "largest_force_ev_per_angstrom": 0.008, "relaxed_positions_of_atoms_that_moved_over_0.15_angstrom": {"Ga5": [7.14, 2.01, 7.69], "Ga14": [5.59, 2.11, 10.28], "In17": [7.63, 2.11, 4.76], "In23": [0.95, 10.41, 9.05], "In26": [7.24, 5.22, 6.0], "In28": [4.35, 10.16, 9.11], "In29": [6.12, 9.66, 5.75], "In30": [10.63, 2.49, 8.99], "O31": [6.65, 5.83, 9.94], "O32": [5.92, 8.78, 9.4], "O33": [6.01, 5.91, 4.47], "O38": [8.79, 4.17, 5.07], "O43": [8.63, 4.63, 2.09], "O45": [8.94, 9.87, 8.01], "O46": [8.77, 7.13, 3.58], "O52": [8.97, 1.9, 7.89], "O54": [9.07, 4.41, 9.9], "O58": [9.76, 1.46, 5.26], "O60": [9.22, 9.52, 5.43], "O61": [6.53, 3.42, 8.96], "O62": [4.1, 3.04, 0.14], "O63": [7.15, 2.58, 0.64], "O65": [6.09, 8.67, 3.93], "O66": [7.43, 0.58, 6.28], "O72": [6.24, 0.85, 8.81], "O75": [8.41, 1.82, 2.85], "O85": [7.08, 7.98, 6.73], "O86": [6.12, 2.95, 3.64], "O87": [6.83, 7.23, 1.58], "O88": [5.09, 0.51, 0.29], "Zn91": [9.96, 5.05, 3.74], "Zn93": [7.37, 10.16, 9.04], "Zn94": [10.33, 3.2, 5.83], "Zn97": [8.7, 6.45, 1.52], "Zn98": [6.15, 7.17, 8.34], "Zn101": [8.41, 1.2, 1.01], "Si105": [7.55, 4.66, 9.27]}}, {"charge": "0", "unpaired_electrons": 0, "carriers": "some trapped elsewhere in the film", "bonds_of_the_added_Si": "O at 1.63, O at 1.64, O at 1.64, O at 1.65 Å", "shortest_new_or_shortened_unbridged_contacts_between_the_films_cations": ["In30–Zn92 at 2.73 Å"], "trapped_pairs": [{"what": "a pair of electrons", "mainly_on": [{"atom": "In30", "share": 0.27, "from_the_added_atom_angstrom": 4.0, "bonds": "O at 2.08, O at 2.28, O at 2.36, O at 2.40, Zn at 2.73 Å"}, {"atom": "Zn92", "share": 0.11, "from_the_added_atom_angstrom": 5.7, "bonds": "O at 2.00, O at 2.02, O at 2.02, O at 2.30, In at 2.73 Å"}]}], "unpaired_electrons_tried_in_either_method": [0, 2], "starts": {"HSE06": 3, "r²SCAN": 21}, "largest_force_ev_per_angstrom": 0.03, "relaxed_positions_of_atoms_that_moved_over_0.15_angstrom": {"Ga1": [0.16, 7.21, 0.58], "Ga3": [3.91, 1.2, 4.57], "Ga5": [7.15, 2.0, 7.69], "Ga7": [7.13, 3.48, 2.23], "Ga8": [4.3, 9.24, 3.24], "Ga9": [9.59, 0.42, 6.77], "Ga10": [1.51, 3.11, 3.25], "Ga13": [6.98, 7.2, 3.43], "Ga14": [5.55, 2.1, 10.29], "In17": [7.71, 2.2, 4.82], "In21": [10.46, 3.76, 1.25], "In24": [10.13, 5.54, 8.27], "In26": [7.22, 5.26, 5.98], "In28": [4.28, 10.19, 9.13], "In29": [6.13, 9.72, 5.66], "In30": [10.73, 2.47, 8.86], "O31": [6.52, 5.93, 9.91], "O32": [5.88, 8.85, 9.38], "O33": [6.0, 5.99, 4.45], "O37": [10.04, 7.11, 6.94], "O38": [8.73, 4.25, 5.02], "O40": [5.15, -0.06, 4.35], "O42": [2.65, 4.96, 2.94], "O43": [8.58, 4.64, 2.12], "O45": [8.89, 9.88, 8.02], "O49": [0.48, 6.58, 9.57], "O50": [-0.31, 3.64, 3.4], "O52": [8.95, 1.86, 7.98], "O53": [-0.15, 5.99, 1.92], "O54": [8.89, 4.69, 10.05], "O59": [4.35, 8.94, 6.66], "O61": [6.46, 3.47, 8.99], "O62": [4.05, 3.0, 0.09], "O63": [7.08, 2.54, 0.68], "O64": [11.02, 4.07, 7.15], "O65": [6.14, 8.73, 3.84], "O66": [7.4, 0.63, 6.27], "O67": [0.26, 1.0, 7.69], "O68": [6.58, 3.25, 6.43], "O71": [10.07, 1.92, 0.37], "O72": [6.18, 0.89, 8.82], "O73": [2.91, 10.34, 2.53], "O75": [8.38, 1.82, 2.88], "O77": [-0.32, 10.15, 10.65], "O84": [4.66, 8.59, 1.5], "O85": [7.07, 8.02, 6.67], "O86": [6.14, 2.98, 3.71], "O87": [6.9, 7.2, 1.55], "O88": [5.08, 0.48, 0.32], "O89": [1.43, 3.4, 1.19], "Zn92": [2.14, 2.85, 9.78], "Zn93": [7.35, 10.23, 9.05], "Zn94": [10.5, 3.29, 5.36], "Zn95": [0.5, 1.19, 0.94], "Zn96": [3.02, 4.6, 1.03], "Zn97": [8.56, 6.2, 1.01], "Zn98": [6.1, 7.29, 8.29], "Zn101": [8.38, 1.18, 1.05], "Zn102": [10.16, 1.15, 3.35], "Si105": [7.44, 4.75, 9.26]}}, {"charge": "−1", "unpaired_electrons": 1, "carriers": "some spread over the cell", "bonds_of_the_added_Si": "O at 1.63, O at 1.63, O at 1.64, O at 1.65 Å", "shortest_new_or_shortened_unbridged_contacts_between_the_films_cations": ["In30–Zn92 at 2.70 Å"], "atoms_with_most_spin": [{"atom": "In30", "spin": 0.04, "from_the_added_atom_angstrom": 4.0, "bonds": "O at 2.08, O at 2.29, O at 2.38, O at 2.44, Zn at 2.70 Å"}], "unpaired_electrons_tried_in_either_method": [1], "starts": {"HSE06": 1, "r²SCAN": 29}, "largest_force_ev_per_angstrom": 0.015, "relaxed_positions_of_atoms_that_moved_over_0.15_angstrom": {"Ga1": [0.16, 7.2, 0.58], "Ga3": [3.91, 1.2, 4.56], "Ga5": [7.16, 2.0, 7.69], "Ga7": [7.12, 3.48, 2.23], "Ga8": [4.31, 9.24, 3.24], "Ga9": [9.6, 0.41, 6.77], "Ga10": [1.51, 3.11, 3.24], "Ga13": [6.98, 7.2, 3.44], "Ga14": [5.55, 2.07, 10.27], "In17": [7.71, 2.21, 4.82], "In21": [10.45, 3.76, 1.23], "In24": [10.15, 5.53, 8.26], "In26": [7.23, 5.28, 5.99], "In28": [4.3, 10.15, 9.07], "In29": [6.13, 9.71, 5.68], "In30": [10.73, 2.47, 8.86], "O31": [6.57, 5.91, 9.93], "O32": [5.9, 8.82, 9.39], "O33": [6.0, 5.99, 4.44], "O37": [10.05, 7.1, 6.93], "O38": [8.73, 4.25, 5.01], "O40": [5.15, -0.06, 4.35], "O42": [2.65, 4.96, 2.93], "O43": [8.56, 4.63, 2.1], "O45": [8.9, 9.87, 8.02], "O49": [0.49, 6.57, 9.57], "O50": [-0.31, 3.63, 3.39], "O52": [8.96, 1.85, 7.98], "O53": [-0.17, 5.98, 1.91], "O54": [8.93, 4.65, 10.06], "O59": [4.34, 8.96, 6.71], "O61": [6.5, 3.45, 9.0], "O62": [4.05, 2.99, 0.07], "O63": [7.05, 2.5, 0.69], "O64": [11.02, 4.06, 7.12], "O65": [6.16, 8.74, 3.83], "O66": [7.42, 0.63, 6.27], "O67": [0.25, 0.99, 7.68], "O68": [6.59, 3.25, 6.44], "O70": [3.82, 6.26, 0.25], "O71": [10.05, 1.9, 0.4], "O72": [6.19, 0.88, 8.81], "O73": [2.91, 10.33, 2.51], "O75": [8.38, 1.82, 2.88], "O77": [-0.32, 10.13, 10.65], "O84": [4.66, 8.57, 1.51], "O85": [7.08, 7.97, 6.66], "O86": [6.13, 2.98, 3.71], "O87": [6.9, 7.2, 1.56], "O88": [5.07, 0.44, 0.29], "O89": [1.43, 3.41, 1.19], "Zn92": [2.13, 2.85, 9.78], "Zn93": [7.35, 10.22, 9.04], "Zn94": [10.5, 3.29, 5.34], "Zn95": [0.5, 1.18, 0.94], "Zn96": [3.04, 4.59, 1.02], "Zn97": [8.55, 6.2, 1.02], "Zn98": [6.13, 7.26, 8.31], "Zn101": [8.36, 1.16, 1.06], "Zn102": [10.16, 1.15, 3.35], "Si105": [7.48, 4.73, 9.28]}}]}